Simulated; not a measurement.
{"formula": "ScInS3", "space_group": "Cmc2_1", "property": "point defect", "of": {"defect": "Mg on Sc's site"}, "method": {"name": "DD-RSH-CAM supercell at one k-point, with the atoms held where r²SCAN+rVV10 left them after a search in PBEsol, and corrected for its size", "program": "VASP 6.6.1, with our DFT code for the band gap and the permittivities, and pydefect 0.10.1 for the correction", "known_error": "Four deep acceptors' levels were 0.4 to 1.2 eV deeper than measured."}, "notes": ["Charges from +1 to −1 were calculated, in a supercell of 50 atoms whose images lie 10.0 Å apart. There, at one mean-value k-point, away from Γ, VASP relaxed ten defect structures with PBEsol, and then, with r²SCAN+rVV10, the best at each charge that the defect held. A relaxation stops, often at its first step in the second functional, once it is predicted to gain under 4 meV more in the first or 8 meV in the second, and that gain is counted. One that runs out of steps may have up to 50 meV left. The size correction (after Kumagai and Oba) uses a static permittivity of 7.9 to 15.0 by axis.", "This Mg has no valence electron left to give once the defect's charge is −1, so at +1 the further holes are on the host's atoms. Only the nearest neighbours are listed, so longer bonds may be left out.", "The remaining notes are on the crystal's structure and ground state.", "The gap in r²SCAN+rVV10 is typically 20 to 30% too narrow, by our tests."], "values": {"host_band_gap_eV": 3.21, "stable_charges": [1, -1], "transition_levels": [{"charges": "+1/-1", "above_valence_band_eV": 0.55, "below_conduction_band_eV": 2.66}]}, "structure": {"cell": {"a": 3.87, "b": 19.009, "c": 6.332}, "sites": [["Sc", "4a", 0, 0.1698, 0], ["In", "4a", 0, 0.3897, 0.0615], ["S", "4a", 0, 0.0602, 0.7466], ["S", "4a", 0, 0.2738, 0.2669], ["S", "4a", 0, 0.3924, 0.682]], "relaxed_in": "r²SCAN+rVV10", "starting_structure": "a calculated one from the Alexandria database"}, "ground_state": {"method": "r²SCAN+rVV10", "program": "our DFT code", "energy_above_hull_meV_per_atom": 52, "magnetic_order": "none"}, "notes_on_the_results": {"notes": ["VASP then ran DD-RSH-CAM on three of the defect's structures and on the perfect cell, with the atoms held. Those are the states that were stable in r²SCAN or might become so, and the hybrid hasn't tested any other charge. The valence-band top is the perfect cell's highest level, moved by r²SCAN's step from its k-point to the true top, and the gap of 3.2 eV is DD-RSH-CAM's by our DFT code. DD-RSH-CAM's share of exact exchange falls from 100% at short range to 16% at long range, which is the inverse of the crystal's electronic permittivity, and is half way between at 0.4 Å.", "As the Fermi level rises through the gap, the defect's charge goes from +1 to −1. (+1/−1) lies 0.55 eV above the valence-band top and 2.66 eV below the conduction-band bottom. It takes more than one electron at once (negative U), and there the charge 0 lies 0.21 eV higher.", "Counting from the valence-band top, the study from r²SCAN+rVV10's energies, in HSE06's gap of 2.7 eV, has (+1/0) at 0.06 eV; (0/−1) at 0.25 eV. That puts (+1/0) 2.61 eV and (0/−1) 2.43 eV below HSE06's conduction-band bottom. That study's energy at a charge of 0 isn't plain r²SCAN's, whose self-interaction tends to spread a carrier. The trapped hole's energy is taken from its orbital, as calculated in the same structure without that carrier.", "At a charge of −1, it has 6 S at 2.56 to 2.71 Å, where Sc had 6 S at 2.54 to 2.66 Å. At a charge of +1, it has 6 S at 2.48 to 2.77 Å, where Sc had 6 S at 2.54 to 2.66 Å, and lies 0.4 Å off the site, and one S atom has moved 1.0 Å off its site, and two S have formed a bond of 2.13 Å."]}, "run_times": {"this_property": ["Our DFT code, r²SCAN DFPT permittivity and Born charges with their ground state (10 atoms, 60 k-points, further k-points of its own for the field's response): 79 s on 4 vCPUs (Intel Xeon Platinum 8375C).", "Our DFT code, RPA@r²SCAN dielectric matrix at one q-point with its ground state (10 atoms, 6 k-points, 972 empty bands, 150 eV screening cutoff): 43 s on 16 vCPUs (AMD EPYC).", "Our DFT code, DD-RSH-CAM single point (10 atoms, 36 k-points): 42 s on 16 vCPUs (AMD EPYC).", "Our DFT code, DD-RSH-CAM's screened stand-in single point with band energies (10 atoms, 36 k-points, bands at 1 k-point): 52 s on 16 vCPUs (AMD EPYC).", "Our DFT code, r²SCAN single point, 2 runs (10 atoms): 6 s (36 k-points) and 12 s (200 k-points) on 4 vCPUs (AMD EPYC).", "Our DFT code, r²SCAN single point with band energies, 2 runs (10 atoms, 36 k-points): 6 s (bands at 14 k-points) and 23 s (bands at 62 k-points) on 4 vCPUs (AMD EPYC).", "Our DFT code, HSE06 single point with band energies (10 atoms, 36 k-points, bands at 1 k-point): 43 s on 16 vCPUs (AMD EPYC).", "Our DFT code, r²SCAN single point with band energies (10 atoms, 135 k-points, bands at 4 k-points): 14 s on 4 vCPUs (AMD EPYC).", "Our DFT code, r²SCAN DFPT Γ-point phonons, permittivity and Born charges with their ground state (10 atoms, 60 k-points, further k-points of its own for the field's response): 54 s on 16 vCPUs (AMD EPYC).", "pydefect, finite-size charge corrections, 19 runs: 2 to 4 s each on 4 vCPUs (AMD EPYC), summing to 52 s.", "Its runs, timed or not, include those on the perfect crystal, and the semilocal search for the defect's structures."]}}